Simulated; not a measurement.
{"defect": "a vacancy of O", "place": "9.8 Å from the electrode's outer plane at interface 1, in the monoclinic HfO₂", "stack": "monoclinic HfO₂(010) between Mo(110) electrodes with 5.6 more O per nm²", "series": ["A vacancy of O (3-fold in the interior), in a stack of monoclinic HfO₂(010) between Mo(110) electrodes with 5.6 more O per nm², by its depth"], "model": "The clean cell has 255 atoms and an area of 107 Å², with sides of 10.6 and 10.2 Å. It repeats the electrode and the oxide with no vacuum, so it's a shorted capacitor with two interfaces, whose outer planes of metal are 21.5 Å apart. The electrode is 5 atomic planes of bcc Mo(110). It's strained by +2.5% and −1.0% in the plane, to fit the oxide, which has r²SCAN's lattice. The oxide has 6 O atoms beyond its formula for each interface. From interface 1 to 2, its planes of 8 cations have 14, 16, 16, 16, 16, 16, 16 and 14 O atoms before, between and after them. The learned potential PET-MAD annealed its faces from 2200 K, with springs that kept the electrode whole and the layers from mixing. r²SCAN took the lowest of 3 such stacks, tried 14 local disturbances on it (none of the last round lowered it by over 0.06 eV), and relaxed its atoms and period. It is one model, and a real interface has many structures.", "method": "Plane-wave PAW DFT, with waves that fade out about a cutoff of 510 eV and end at 561, a shifted 2×2×1 k-mesh and 0.2 eV of Gaussian smearing, extrapolated to none. The meta-GGA r²SCAN and the screened hybrid HSE06 each relaxed all the atoms, and the meta-GGA LAK is a single point on r²SCAN's structures. Each functional's last run had a search for lower electronic states, and a free spin unless a note says otherwise. A hybrid gives the oxide the widest gap of these, and is the least suited to the metal. The learned potential PET-MAD relaxed 9 starts at this site. r²SCAN relaxed 1 of the resulting forms and the unrelaxed site, and then the lowest with its ions moved as for a higher and a lower charge. HSE06 began from r²SCAN's lowest, from any near rival of another charge, from the unrelaxed site, and with those moves if a level lay near the Fermi level. Before r²SCAN's lowest form was chosen, another learned potential relaxed 64 distortions of the best so far, which gave no new form to try. The lattice is the clean stack's. Every formation energy includes r²SCAN's step to a 4×4×1 mesh, which is −0.00 eV. The oxide's band edges are its bulk's in the same functional, lined up by the potential at its inner atoms. The cell is neutral, so any charge on the defect comes from the electrodes, whose Fermi level sets it. Every value is for this cell's 9.4 × 10¹³ defects per cm², with no correction to a lone defect. Inside the oxide that density favours smaller charges, lowers a positive defect's levels and raises a negative one's. No value has vibrations or temperature.", "known_errors": "Against 10 measured barriers for electrons, in stacks with stoichiometric interfaces, HSE06 was 1.34 eV off on average (42% of their size), mostly too low. That failed our check, as it did no better between like cases than predicting no change. Against 8 measured barriers for electrons, in stacks with oxidised interfaces, HSE06 was 0.80 eV off on average (25% of their size), mostly too low. That failed our check, as it did no better between like cases than predicting no change. A defect's shift of the barrier had the measured sign in 9 of 9 cases in HSE06, as a median over sites, though 7 of those medians were under 0.1 eV. No formation energy or size of a shift was checked. Where this model's barriers differ from a real gate's, a defect inside the oxide can take another charge there, and its energy differs by about its charge times that. In r²SCAN, doubling the cell's area (at one k-point) lowered the formation energies of charged defects inside the oxide by 0.07 to 0.21 eV in HfO₂ (four cases, averaging 3.5% of their mean size) and by 0.4 to 0.5 eV in SiO₂ (three, 23%). It moved two in amorphous Al₂O₃ by −0.1 and +0.7 eV, the second of which had rebuilt the small cell's glass, and two at an interface by up to 0.06 eV. A harder search, from other random starts, agreed within 0.02 eV in 22 of 23 sampled cases, and lowered one O vacancy in a glass by 1.4 eV (23%). Both used only PET-MAD. Further starts from another learned potential lowered 5 of 50 cases by over 0.1 eV, by a median of 0.4 eV (19%) and up to 4.8, and the method says whether this case had those. No search annealed, so a lower form can still be missed, above all in a glass.", "notes": ["In HSE06 charge +1 is only 0.03 eV higher, and may well be the lower for a lone defect.", "In LAK charge +1 is only 0.05 eV higher, and may well be the lower for a lone defect.", "In r²SCAN charge +1 is as low, within 0.01 eV, and may well be the lower for a lone defect."], "conventions": "A formation energy exchanges atoms with O₂ molecules. Edges and peaks count from the Fermi level, and the near atoms' places from the defect, with z rising through the oxide from interface 1 to 2. The barrier runs from the Fermi level to the oxide's conduction edge, and HSE06's is for its own relaxed stack. The bands' shift fades towards a far electrode because the two are shorted. A peak is one in the density of Kohn–Sham states on the oxide's atoms near the defect, between −5 and +2.8 eV, and isn't a charge transition level. An orbital of both spins that lay wholly on those atoms would count as two states. The defect's charge state counts from the clean site, and is inferred from the count of electrons, the spin and the electrode's gain of Bader electrons, where those agree. Other charge states are given if they were found within 0.7 eV in r²SCAN, or 0.35 in HSE06. The electrode's gain is a tenth to four fifths of the charge, since the oxide's polarisation offsets part of it, and its outer layer can take part. The energy of moving this site's O atom elsewhere is the vacancy's formation energy plus that of the O in its new place, in a separate cell with r²SCAN's structure, so the two don't interact. A negative scavenging energy means that the electrode's interior would take it. An O that is added at the interface often takes another's site and pushes that one along it or into the oxide, so its energy depends on this model's structure.", "the_site_in_the_clean_stack_in_r²SCAN": [{"atom": "O154", "bonds_angstrom": ["Hf 2.04", "Hf 2.06", "Hf 2.14"], "bader_charge": -1.34}], "formation_energy_eV": {"HSE06": 6.57, "LAK": 6.76, "r²SCAN": 6.85}, "inferred_charge_state": {"HSE06": "0", "LAK": "0", "r²SCAN": "0"}, "other_charge_states_found_eV_higher": {"HSE06": {"+1": 0.03}, "LAK": {"+1": 0.05}, "r²SCAN": {"+1": 0.01}}, "scavenging_energies_eV": {"between the electrode's inner atoms": {"HSE06": 6.07, "LAK": 6.1, "r²SCAN": 6.0}}, "moving_its_O_to_the_nearer_interface_eV": {"HSE06": 2.89, "LAK": 2.95, "r²SCAN": 2.95}, "electron_barrier_of_the_clean_interface_eV": {"HSE06": 1.67, "LAK": 1.47, "r²SCAN": 1.32}, "agreement_of_the_functionals": {"formation_energy": "the same sign in all, with a spread of 0.28 eV, or 4% of its mean size"}, "relaxed_structure": {"HSE06": {"bonds_angstrom": {"Hf138": {"O130": 2.05, "O142": 2.11, "O126": 2.16, "O148": 2.16, "O144": 2.18, "O122": 2.33}, "Hf162": {"O178": 2.03, "O167": 2.09, "O150": 2.13, "O172": 2.17, "O146": 2.27, "O168": 2.28}, "Hf159": {"O143": 2.02, "O167": 2.03, "O144": 2.12, "O171": 2.15, "O149": 2.26, "O174": 2.27}}, "distances_across_the_vacancy_angstrom": {"Hf162–Hf159": {"now": 3.28, "clean": 3.31}, "Hf138–Hf159": {"now": 3.35, "clean": 3.42}, "Hf138–Hf162": {"now": 3.82, "clean": 3.92}}, "largest_move_of_a_host_atom_angstrom": {"within 5 Å": 0.09, "beyond": 0.04}, "near_atoms_angstrom": {"Hf138": [0.85, -1.02, -1.46], "Hf162": [0.01, 1.7, 1.1], "Hf159": [-1.75, -1.04, 0.67], "O144": [-0.53, -2.37, -0.45], "O167": [-1.71, 0.69, 1.74], "O142": [2.56, 0.01, -0.78], "O143": [-2.65, 0.0, -0.82], "O178": [0.93, 0.66, 2.57], "O130": [0.89, 0.67, -2.61], "O150": [1.27, 2.59, -0.36], "O174": [-0.37, -1.94, 2.24], "O146": [-1.36, 2.62, -0.47], "O148": [2.09, -2.42, -0.37], "O126": [-0.39, -1.93, -2.97], "Hf160": [0.84, -3.32, 1.12], "O170": [2.28, -1.94, 2.17], "Hf134": [2.64, 1.74, -1.92], "O172": [-1.21, 3.1, 2.23], "O149": [-3.18, -2.45, -0.37], "O168": [1.44, 3.12, 2.16], "O171": [-3.02, -1.93, 2.15], "O122": [2.25, -1.95, -3.08]}}, "r²SCAN": {"bonds_angstrom": {"Hf138": {"O130": 2.05, "O142": 2.11, "O126": 2.15, "O148": 2.16, "O144": 2.18, "O122": 2.32}, "Hf162": {"O178": 2.02, "O167": 2.1, "O150": 2.12, "O172": 2.17, "O146": 2.26, "O168": 2.29}, "Hf159": {"O143": 2.02, "O167": 2.03, "O144": 2.13, "O171": 2.15, "O149": 2.26, "O174": 2.26}}, "distances_across_the_vacancy_angstrom": {"Hf162–Hf159": {"now": 3.28, "clean": 3.31}, "Hf138–Hf159": {"now": 3.35, "clean": 3.41}, "Hf138–Hf162": {"now": 3.82, "clean": 3.92}}, "largest_move_of_a_host_atom_angstrom": {"within 5 Å": 0.1, "beyond": 0.04}}}, "other_minima_without_the_electronic_search": {"HSE06": [{"eV_higher": 0.03, "spin_in_the_oxide_muB": 1.0}]}, "electrons": {"HSE06": {"oxide_edges_nearest_the_defect_in_the_clean_stack_eV": {"valence": -4.06, "conduction": 1.62}, "those_edges_as_the_layer_of_defects_shifts_them_eV": {"valence": -4.07, "conduction": 1.61}, "peaks_that_it_adds_in_that_gap": [{"eV": -0.72, "state": "filled", "states_on_the_near_atoms": 1.8, "mostly_on": ["Hf138", "Hf162", "Hf159"]}], "bader_electrons_gained_by_the_electrode": 0.0, "bader_charges": {"Hf138": 2.33, "Hf162": 2.4, "Hf159": 2.33}, "their_changes_from_the_clean_stack": {"Hf138": -0.45, "Hf162": -0.37, "Hf159": -0.45}, "spin_on_the_near_atoms_muB": 0.0, "shift_of_the_oxide's_bands_eV_by_distance_from_that_interface": {"4 Å": 0.0, "7 Å": 0.0, "11 Å": -0.01, "15 Å": 0.0, "17 Å": 0.0}}, "LAK": {"oxide_edges_nearest_the_defect_in_the_clean_stack_eV": {"valence": -3.39, "conduction": 1.42}, "those_edges_as_the_layer_of_defects_shifts_them_eV": {"valence": -3.38, "conduction": 1.42}, "peaks_that_it_adds_in_that_gap": [{"eV": -0.48, "state": "filled", "states_on_the_near_atoms": 1.8, "mostly_on": ["Hf138", "Hf162", "Hf159"]}], "bader_electrons_gained_by_the_electrode": 0.0, "bader_charges": {"Hf138": 2.31, "Hf162": 2.4, "Hf159": 2.33}, "their_changes_from_the_clean_stack": {"Hf138": -0.47, "Hf162": -0.37, "Hf159": -0.45}, "spin_on_the_near_atoms_muB": 0.0, "shift_of_the_oxide's_bands_eV_by_distance_from_that_interface": {"4 Å": 0.01, "7 Å": 0.01, "11 Å": 0.0, "15 Å": 0.0, "17 Å": 0.0}}, "r²SCAN": {"oxide_edges_nearest_the_defect_in_the_clean_stack_eV": {"valence": -3.31, "conduction": 1.27}, "those_edges_as_the_layer_of_defects_shifts_them_eV": {"valence": -3.32, "conduction": 1.27}, "peaks_that_it_adds_in_that_gap": [{"eV": -0.39, "state": "filled", "states_on_the_near_atoms": 1.8, "mostly_on": ["Hf138", "Hf162", "Hf159"]}], "bader_electrons_gained_by_the_electrode": 0.01, "bader_charges": {"Hf138": 2.28, "Hf162": 2.36, "Hf159": 2.3}, "their_changes_from_the_clean_stack": {"Hf138": -0.45, "Hf162": -0.37, "Hf159": -0.42}, "spin_on_the_near_atoms_muB": 0.0, "shift_of_the_oxide's_bands_eV_by_distance_from_that_interface": {"4 Å": 0.0, "7 Å": 0.0, "11 Å": 0.0, "15 Å": 0.0, "17 Å": 0.0}}}, "run_times": ["search of the defect's forms with the learned potential PET-MAD, 3 runs (254 to 256 atoms): 91 to 417 s each on 16 vCPUs (AMD EPYC, Intel Xeon).", "relaxation with r²SCAN, 16 runs (255 to 256 atoms): 154 to 708 s each on 16 vCPUs (AMD EPYC, Intel Xeon).", "single point with r²SCAN, 9 runs (254 to 256 atoms): 266 to 1,696 s each on 32 vCPUs (AMD EPYC).", "relaxation with r²SCAN, 4 runs (254 atoms): 366 to 1,160 s each on 32 vCPUs (AMD EPYC).", "relaxations with a learned potential, and not DFT, 3 runs (254 to 256 atoms): 11 to 14 s each on one shared H100.", "single point with HSE06, 2 runs (254 to 255 atoms): 253 to 299 s each on one H100.", "relaxation with HSE06, 5 runs (254 to 255 atoms): 40 to 116 s each on one H200.", "single point with HSE06, 4 runs (254 to 256 atoms): 215 to 344 s each on one H200.", "single point with LAK, 5 runs (254 to 256 atoms): 986 to 1,905 s each on 32 vCPUs (AMD EPYC).", "survey of an interstitial's places with the learned potential PET-MAD, 2 runs (256 atoms): 97 to 114 s each on 16 vCPUs (Intel Xeon).", "single point with PBEsol, 3 runs (255 to 256 atoms): 464 to 659 s each on 32 vCPUs (AMD EPYC)."]}